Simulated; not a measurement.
{"formula": "ThZrGe2O8", "space_group": "I-4m2", "property": "orbital make-up of the electronic states", "method": {"name": "r²SCAN, with Löwdin's projections of the states", "program": "our DFT code", "known_error": "In our tests on 61 crystals, our DFT code and VASP agreed within 0.05 eV on a centre and 1 point on a share nine times in ten, but another choice of orbitals often changes a share by 10 to 60% of itself, and typically moves a centre by 0.1 eV, or by 0.3 for an early metal's d and 0.7 for a metal's p."}, "notes": ["Our DFT code projects the states on free atoms' orbitals, made orthogonal by Löwdin's method, and our own script averages over energy, so counts and shares are approximate.", "A shell's centre is the mean energy of the middle 80% of its filled states, over all its element's atoms, and its marks are the means around their 10% and 90% points. Its count includes its share of the bonds, so a formally empty shell has one too.", "What a shell has below the lowest energy that is counted, as in the 2s bands of N, O and F, is left out, so its count can be short.", "Energies are from the valence-band top, and states are counted down to −12 eV, or −17 for Ge 4s. A shell may have gaps between its marks, so its centre is a mean and needn't be a level. Weight in a distant band can pull a mark far out, and the centre too.", "The shares of the highest filled and the lowest empty state are means over any states that are degenerate with them. Those within 0.3 eV can differ, since a flatter band nearby can outweigh that state.", "In reality the 5f states of Th are much changed by spin–orbit coupling and by correlation, which are left out, so their figures are only a rough guide.", "The rest of the states lies in shells that aren't named, such as most elements' outer s, or in no orbital, as between the atoms. At the lowest empty state it is so large that the named shells are a poor description. Most metals' empty p shells aren't projected on, so their neighbours' counts and shares take in part of that weight.", "The d shell of Th is wide enough to take in part of the neighbours' states, so its weight in the filled states can be too high.", "The f shell of Th is empty in the free atom, so its count is mixed in from other states, and its weight in the filled states depends much on the projection.", "r²SCAN puts the empty f levels of Th too low, so their share of the lowest empty states can be too high.", "These states are calculated without spin–orbit coupling, which would split Th 5f and Th 6d.", "The remaining notes are on the crystal's structure and ground state.", "The gap in r²SCAN is typically 20 to 30% too narrow, by our tests.", "With spin–orbit coupling a gap in r²SCAN is usually too narrow, so it needn't be nearer the real one than the gap without."], "values": {"filled_shells": {"Th 6d": {"electrons_per_atom": 1.3, "centre_eV": -3.01, "lower_mark_eV": -5.4, "upper_mark_eV": -1.2}, "Th 5f": {"electrons_per_atom": 0.6, "centre_eV": -1.93, "lower_mark_eV": -4.5, "upper_mark_eV": -0.6}, "Zr 4d": {"electrons_per_atom": 1.7, "centre_eV": -3.12, "lower_mark_eV": -5.2, "upper_mark_eV": -1.6}, "Ge 4s": {"electrons_per_atom": 0.5, "centre_eV": -6.79, "lower_mark_eV": -8.9, "upper_mark_eV": -5.2}, "Ge 4p": {"electrons_per_atom": 0.9, "centre_eV": -3.85, "lower_mark_eV": -4.7, "upper_mark_eV": -2.2}, "O 2p": {"electrons_per_atom": 4.9, "centre_eV": -2.16, "lower_mark_eV": -4.9, "upper_mark_eV": -0.6}}, "shares_within_0.3_eV_of_the_valence_band_top_percent": {"O 2p": 92, "Th 5f": 2, "the rest": 6}, "shares_within_0.3_eV_of_the_conduction_band_bottom_percent": {"Zr 4d": 50, "Ge 4s": 13, "O 2p": 10, "Ge 4p": 4, "Th 5f": 3, "Th 6d": 1, "the rest": 18}, "shares_of_the_highest_filled_state_percent": {"O 2p": 91, "Th 5f": 2, "the rest": 7}, "shares_of_the_lowest_empty_state_percent": {"Ge 4s": 29, "Zr 4d": 16, "O 2p": 10, "Th 5f": 4, "the rest": 41}}, "structure": {"cell": {"a": 7.009, "c": 6.386}, "sites": [["Th", "2a", 0, 0, 0], ["Zr", "2c", 0, 0.5, 0.25], ["Ge", "2b", 0, 0, 0.5], ["Ge", "2d", 0, 0.5, 0.75], ["O", "8i", 0.1937, 0, 0.6759], ["O", "8i", 0.3246, 0, 0.0561]], "relaxed_in": "r²SCAN", "starting_structure": "a calculated one from the Alexandria database"}, "ground_state": {"method": "r²SCAN", "program": "our DFT code", "energy_above_hull_meV_per_atom": 58, "magnetic_order": "none"}, "run_times": {"this_property": ["Our DFT code, r²SCAN single point with density of states (12 atoms, 6×6×6 k-mesh, 12×12×12 k-mesh for the density of states): 34 s on 16 vCPUs (Intel Xeon)."]}}